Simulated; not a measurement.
{"formula": "Ti6CuBi2", "space_group": "P-62m", "property": "plasma frequency and Fermi velocity", "method": {"name": "r²SCAN", "program": "The DFT code and BoltzTraP2 26.3.1", "known_error": "In our tests on 28 metals, its plasma frequencies missed the measured ones by 13% in the median and were mostly too high, most of all in the magnets Fe and FeSn, at 1.7 and 2.6 times the measured."}, "notes": ["BoltzTraP2 interpolated the bands from 298 irreducible k-points. The sums over the Fermi surface are at 300 K, without spin–orbit coupling. The plasma frequency is Drude's, unscreened. All electrons are taken to have one mean free path λ, which isn't calculated. Correlations that make electrons heavier are left out.", "These are the figures of the magnetic order that is given, and can change much with that order.", "The remaining notes are on the crystal's structure and ground state.", "r²SCAN can give a metal moments that are too large, or that the real one lacks, and can choose the wrong order."], "caution": "The crystal's structure or ground state is in some doubt; see the notes after the results.", "structure": {"cell": {"a": 7.303, "c": 3.633}, "sites": [["Ti", "3f", 0.3813, 0, 0], ["Ti", "3g", 0.769, 0, 0.5], ["Cu", "1a", 0, 0, 0], ["Bi", "2d", "1/3", "2/3", 0.5]], "relaxed_in": "r²SCAN", "starting_structure": "a calculated one from the Alexandria database"}, "values": {"plasma_frequency_eV": 1.75, "rms_fermi_velocity_1e5_m_per_s": 1.79, "resistivity_times_mean_free_path_1e-16_ohm_m2": 29.8, "lowest_plasma_frequency_eV": 1.06, "highest_plasma_frequency_eV": 2.64, "resistivity_times_mean_free_path_along_best_axis_1e-16_ohm_m2": 13.3, "resistivity_times_mean_free_path_along_worst_axis_1e-16_ohm_m2": 77.7}, "ground_state": {"method": "r²SCAN", "program": "dft", "energy_above_hull_meV_per_atom": 39, "magnetic_order": "antiferromagnetic"}, "notes_on_the_results": {"notes": ["The plasma frequency is 1.06 eV in the ab plane and 2.64 along c, with a root mean square of 1.75. On their own k-mesh, these sums have 0.68 states per eV and atom at the Fermi level.", "The resistivity times λ is 77.7 × 10⁻¹⁶ Ω m² in the ab plane and 13.3 along c, with a harmonic mean of 29.8.", "The remaining notes are on the crystal's structure and ground state.", "In its magnetic order, a distortion strains the crystal by up to 0.3% and shifts atoms by up to 0.01 Å, which is averaged out in the structure that is given."]}, "run_times": {"this_property": ["r²SCAN single point with band energies, 5 runs (18 atoms, 384 k-points, spin-polarised): from 4.2 min (bands at 48 k-points) to 8.0 min (bands at 320 k-points) on 16 vCPUs, summing to 30 min.", "BoltzTraP2, band interpolation and Boltzmann transport, 3 runs (18 atoms, 18 bands): from 6 s (48 irreducible k-points) to 7 s (298 irreducible k-points) on 4 vCPUs (AMD EPYC), summing to 19 s.", "Together these used 8.1 vCPU-hours."]}}